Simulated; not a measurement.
{"formula": "K", "space_group": "Im-3m", "property": "optical response and colour of a metal", "method": {"name": "r²SCAN", "program": "dft", "known_error": "In our tests on 21 metals, its reflectance near 633 nm missed the measured one by 4 percentage points in the median, but by 19 to 28 in copper, TiN and AuAl₂, and in an earlier test by 38 in VN."}, "notes": ["The spectrum is that of independent particles, without local fields or spin–orbit coupling. The free electrons' damping isn't calculated, but taken as 0.1 eV. The transitions between bands are smeared by 0.1 eV, and their lifetimes, which would smooth peaks and dips, are left out.", "A reflectance is a flat surface's at normal incidence, and the colour is that of its mirror reflection in daylight. They and ε are means over polarisations. The film is free-standing and has that mean ε, and the sunlight is AM1.5G. The sphere is far smaller than the wavelength, and a value for a range is a mean over photon energy.", "The lowest plasmon is taken as the first energy at which ε₁ rises through zero with an ε₂ under 2, or under 5 if that zero is sharp. The strongest peak of energy loss can lie far higher."], "caution": "The crystal's structure or ground state is in some doubt; see the notes after the results.", "values": {"unscreened_plasma_energy_of_free_electrons_eV": 4.25, "lowest_plasmon_eV": 3.74, "interband_onset_eV": null, "reflectance_percent": {"450 nm": 89, "550 nm": 92, "633 nm": 93, "650 nm": 94}, "permittivity_at_633_nm": {"ε1": -3.4, "ε2": 0.28}, "interband_ε2": {"0.5 eV": 0.0, "0.75 eV": 0.0, "1 eV": 0.0, "1.25 eV": 0.01, "1.5 eV": 0.02, "2 eV": 0.04, "3 eV": 0.04, "5 eV": 0.07}, "plasmonic_quality_−ε1/ε2_at_633_nm": 12, "colour_CIELAB": {"L*": 97, "a*": 0, "b*": 2, "C*": 2}, "sunlight_absorbed_by_an_opaque_piece_percent": 8, "daylight_through_a_10_nm_film_percent": 94, "absorption_of_a_small_sphere_in_water_um2_per_um3": {"400 to 700 nm": 89, "700 to 1350 nm": 11}, "mean_interband_ε2_from_800_to_2500_nm": 0.0}, "measured": ["Measured: plasma energy 3.9 eV.", "Measured: plasma energy 3.72 eV (bcc, optical)."], "structure": {"cell": {"a": 5.346}, "sites": [["K", "2a", 0, 0, 0]], "relaxed_in": "r²SCAN", "starting_structure": "a measured one from the Crystallography Open Database"}, "ground_state": {"method": "r²SCAN", "program": "dft", "energy_above_hull_meV_per_atom": 0, "magnetic_order": "none"}, "notes_on_the_results": {"notes": ["With the transitions between bands, the lowest plasmon lies at 3.74 eV, where the mean ε₁ rises through zero and ε₂, with the free electrons' part, is 0.06.", "The mean ε₂ of the transitions between bands stays under 1 up to 19 eV, the highest energy that is looked at. So the end of the clear window above the plasmon isn't found, and its width gets no value.", "Between 0.5 and 5 eV, a small sphere of it in water absorbs with its most prominent peak at 1.93 eV, where its cross-section for each volume is 718 μm² per μm³ and ε is −3.5 + 0.29i. The sphere's plasmon needs ε₁ near −3.5 and a small ε₂.", "The remaining notes are on the crystal's structure and ground state.", "Its volume ends 6% larger than in the measured structure from which it began, which is beyond the usual error."]}, "run_times": {"this_property": ["r²SCAN single point with independent-particle optics (1 atom, 10×10×10 k-mesh, 20 empty bands): 9 s on 4 vCPUs (AMD EPYC)."]}}